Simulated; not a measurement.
{"formula": "TiTaF", "space_group": "Cm", "property": "band gap", "method": {"name": "HSE06, without phonons or spin–orbit coupling", "program": "dft", "known_error": "In our tests HSE06 closed several narrow gaps, of up to 0.3 eV, and an optical one of 0.75 eV. A zero can also be false where the real crystal has a lower symmetry."}, "notes": ["The calculation keeps the crystal's symmetry, so it could miss a gap that needs orbitals or charges to order, or atoms to pair."], "values": {"band_gap_eV": 0.0, "band_gap_with_spin_orbit_eV": null}, "structure": {"cell": {"a": 4.884, "b": 3.065, "c": 11.762, "beta": 93.14}, "sites": [["Ti", "2a", 0, 0, 0], ["Ti", "2a", 0.4201, 0, 0.4056], ["Ta", "2a", 0.0216, 0, 0.5997], ["Ta", "2a", 0.5489, 0, 0.8059], ["F", "2a", 0.3516, 0, 0.1047], ["F", "2a", 0.7442, 0, 0.301]], "relaxed_in": "r²SCAN+rVV10", "starting_structure": "a calculated one from the Alexandria database"}, "ground_state": {"method": "r²SCAN+rVV10", "program": "dft", "energy_above_hull_meV_per_atom": 69, "band_gap_eV": 0.0, "band_gap_with_spin_orbit_eV": 0.0, "magnetic_order": "none"}, "notes_on_the_results": {"notes": ["HSE06 with spin–orbit coupling wasn't run, since so plain a metal would have no gap with it either."]}, "run_times": {"this_property": ["HSE06 single point with band energies (6 atoms, 200 k-points, bands at 10 k-points): 23 s on 16 vCPUs (AMD EPYC).", "HSE06 single point (6 atoms, 200 k-points): 18 s on 16 vCPUs (AMD EPYC).", "Together these used 11 vCPU-minutes."]}}